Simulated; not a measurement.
{"formula": "VFeRhIr", "space_group": "I-4m2", "property": "relaxed structure and formation energy", "method": {"name": "r²SCAN", "program": "dft", "known_error": "On magnetic metals in our tests, it missed measured formation enthalpies by 0.08 eV per atom and volumes by 2% on average. Its competing phases and elements may have used any of our builds. Put on one zero, their energies agreed within 0.13 meV per atom in nine of ten, but about one magnetic run in fifty ended in another state."}, "notes": ["A learned potential took the relaxation's first steps, and DFT finished it. No distortion of lower symmetry was looked for, except any that an order of spins or orbitals brings, so the crystal may be unstable against one.", "The values with spin–orbit coupling rest on a further run, with no atom moved and the spins started along c. All the others leave it out.", "The hull is built from a list of measured and predicted phases of these elements, in the same method. Most of those were relaxed by a learned potential and then loosely by DFT, which in a few left the potential's cell as it was.", "In our tests the cohesive energies of 22 transition metals missed by 0.4 eV per atom on average, and a compound carries its elements' errors in proportion.", "The states at the Fermi level are averaged over about 0.1 eV.", "Our list of phases has no other structure of this formula, so none was compared.", "r²SCAN puts the magnetic metals Cr, Fe and Co too low in energy beside many of their compounds, so one that has been made can seem unstable, most of all where that element is among its competing phases. In our tests, the formation energies of CoSb, Co₂P, Zr₂Co, HfCo₂, FeGe, FeSi and Cr₃Si lay about 0.1 to 0.2 eV per atom above measured ones, but those of Pt's alloys with Cr or Fe (CrPt₃, FePt, FePt₃ and Fe₃Pt) lay about as far below.", "r²SCAN can give a metal moments that are too large, or that the real one lacks, and can choose the wrong order."], "structure": {"cell": {"a": 3.886, "c": 7.083}, "sites": [["V", "2a", 0, 0, 0], ["Fe", "2b", 0, 0, 0.5], ["Rh", "2c", 0, 0.5, 0.25], ["Ir", "2d", 0, 0.5, 0.75]], "relaxed_in": "r²SCAN", "before_relaxation": {"source": "a calculated one from the Alexandria database", "space_group": "I-4m2", "cell": {"a": 3.858, "c": 7.24}, "sites": [["V", "2a", 0, 0, 0], ["Fe", "2b", 0, 0, 0.5], ["Rh", "2c", 0, 0.5, 0.25], ["Ir", "2d", 0, 0.5, 0.75]]}}, "values": {"formation_energy_eV_per_atom": -0.374, "energy_above_hull_meV_per_atom": 47, "cohesive_energy_eV_per_atom": 5.85, "band_gap_eV": 0.0, "states_at_fermi_level_per_eV_per_atom": 0.73, "unenhanced_sommerfeld_coefficient_mJ_per_K2_per_mol_of_atoms": 1.72, "density_g_per_cm3": 12.48, "volume_Å3_per_atom": 13.37, "magnetic_order": "antiferromagnetic", "kind_of_order_is_decided_in_this_method": true, "net_moment_μB_per_formula_unit": 0.0, "formation_energy_with_spin_orbit_eV_per_atom": -0.375, "band_gap_with_spin_orbit_eV": 0.0, "states_at_fermi_level_with_spin_orbit_per_eV_per_atom": 0.75, "dimensions_of_bonding": 3, "is_polar": false, "nearest_neighbours_Å": {"Fe–Rh": 2.63, "V–Ir": 2.63, "V–Rh": 2.63}, "neighbours": {"V": "4 Rh at 2.63 Å, 4 Ir at 2.63 Å and 4 Fe at 2.75 Å [cuboctahedron]", "Fe": "4 Rh at 2.63 Å, 4 Ir at 2.63 Å and 4 V at 2.75 Å [cuboctahedron]", "Rh": "4 V at 2.63 Å, 4 Fe at 2.63 Å and 4 Ir at 2.75 Å [cuboctahedron]", "Ir": "4 V at 2.63 Å, 4 Fe at 2.63 Å and 4 Rh at 2.75 Å [cuboctahedron]"}, "shortest_distances_of_other_pairs_Å": {"V–V": 3.89, "Fe–Fe": 3.89, "Rh–Rh": 3.89, "Ir–Ir": 3.89}, "lowest_mixture_of_other_formulas": [{"formula": "Fe9Rh7", "space_group": "Pm-3m", "share_of_atoms": 0.444, "formation_energy_eV_per_atom": -0.226, "structure_is_by_analogy": true}, {"formula": "VIr", "space_group": "Cmmm", "share_of_atoms": 0.444, "formation_energy_eV_per_atom": -0.605, "structure_is_from": "the Materials Project"}, {"formula": "VRh3", "space_group": "P6_3/mmc", "share_of_atoms": 0.074, "formation_energy_eV_per_atom": -0.424, "structure_is_from": "the Materials Project"}, {"formula": "VIr3", "space_group": "P6_3/mmc", "share_of_atoms": 0.037, "formation_energy_eV_per_atom": -0.554, "structure_is_from": "the Materials Project"}], "energy_above_that_mixture_meV_per_atom": 47}, "notes_on_the_results": {"notes": ["The formation energy is relative to bcc V, ferromagnetic bcc Fe, fcc Rh and fcc Ir.", "The VRh₃ in the mixture lies 9 meV per atom below a measured form, which is in space group Pm-3m (COD 1523066).", "The VIr₃ in the mixture lies 19 meV per atom below a measured form, which is in space group Pm-3m (COD 1538096)."]}, "run_times": {"relaxation_and_ground_state": ["The learned potential PET-OMat, first guess at the structure, which DFT may not use (4 atoms): 9 s on 4 vCPUs (AMD EPYC).", "r²SCAN single point, 2 runs (4 atoms, spin-polarised): 8 s (200 k-points) and 34 s (800 k-points, light settings) on 4 vCPUs (AMD EPYC).", "r²SCAN relaxation (4 atoms, 800 k-points, spin-polarised, 5 steps): 26 s on 4 vCPUs (AMD EPYC).", "r²SCAN relaxation (4 atoms, 3,888 k-points, spin-polarised, 4 steps): 20 s on 16 vCPUs (AMD EPYC).", "r²SCAN single point, 9 runs: from 8 s (4 atoms, 800 k-points, light settings) to 41 s (8 atoms, 810 k-points, spin-polarised) on 4 vCPUs (AMD EPYC), summing to 3.1 min.", "r²SCAN single point, 3 runs (spin-polarised, light settings): from 13 s (8 atoms, 500 k-points) to 29 s (16 atoms, 216 k-points) on 16 vCPUs (AMD EPYC), summing to 65 s.", "r²SCAN single point with band energies (8 atoms, 810 k-points, bands at 205 k-points, spin-polarised): 24 s on 16 vCPUs (AMD EPYC).", "r²SCAN single point with density of states (8 atoms, 216 k-points, 1,728-point k-mesh for the density of states, spin-polarised): 19 s on 16 vCPUs (AMD EPYC).", "r²SCAN+SOC single point with density of states (8 atoms, 216 k-points, 1,728-point k-mesh for the density of states): 37 s on 16 vCPUs (AMD EPYC).", "Together these used 62 vCPU-minutes."]}}